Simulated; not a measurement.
{"formula": "ZnSnAs2", "space_group": "I-42d", "property": "piezoelectric response", "method": {"name": "r²SCAN+rVV10, from the Berry phases and stresses of strained cells, the Born charges and the vibrations at Γ, at 0 K, with the response to a field in r²SCAN", "program": "dft", "known_error": "In our tests of r²SCAN on three crystals like wurtzite, d₃₃ was 2 to 20% from the measured one, and a soft crystal's coefficients, or those whose electrons' and atoms' parts largely cancel, can be much further off."}, "notes": ["The coefficients are the independent ones of one domain, in Voigt's notation, with x along a and y in the plane of a and b. e is for a held strain, and d for a free crystal.", "The values leave out spin–orbit coupling.", "The remaining notes are on the crystal's structure and ground state.", "The ground state's two gaps alone don't show whether spin–orbit coupling has inverted the bands."], "caution": "Some of these results are doubtful; see the notes after them.", "structure": {"cell": {"a": 5.84, "c": 11.715}, "sites": [["Zn", "4a", 0, 0, 0], ["Sn", "4b", 0, 0, 0.5], ["As", "8d", 0.2262, 0.25, 0.125]], "relaxed_in": "r²SCAN+rVV10", "starting_structure": "a measured one from the Crystallography Open Database"}, "values": {"largest_longitudinal_e_C_per_m2": null, "largest_longitudinal_d_pC_per_N": null, "largest_shear_d_pC_per_N": null, "size_of_hydrostatic_d_pC_per_N": null, "largest_longitudinal_g_mV_m_per_N": null, "largest_thickness_coupling_k2_percent": null, "largest_shear_thickness_coupling_k2_percent": null, "largest_clamped_film_e31f_C_per_m2": null, "largest_harvesting_figure_GPa": null, "e_C_per_m2": null, "d_pC_per_N": null}, "ground_state": {"method": "r²SCAN+rVV10", "program": "dft", "energy_above_hull_meV_per_atom": 0, "magnetic_order": "none"}, "notes_on_the_results": {"notes": ["The numbers that follow are only as calculated, and are too unsure to count as results. The response to a field didn't converge with the k-points. The DFT code puts the error of ε∞ at 3.9.", "Piezoelectric stress coefficients, with x along a and y in the plane of a and b: e₁₄ = −0.06 and e₃₆ = −0.06 C/m². Strain coefficients, for a free crystal, as calculated but too unsure to count: d₁₄ = −1.3 and d₃₆ = −1.3 pC/N.", "Elastic constants, with the atoms free and no field: C₁₁ = 95.6, C₁₂ = 49.7, C₁₃ = 49.3, C₃₃ = 97.8, C₄₄ = 47.2 and C₆₆ = 47.2 GPa.", "The longitudinal e is largest in size along (x, y, z) = (0.58, 0.58, 0.58), at −0.07 C/m². Of that, −0.78 comes from the electrons with the atoms held, and +0.71 from the atoms' shifts, to which the vibration at 232 cm⁻¹ (56% As, 30% Sn and 14% Zn, by kinetic energy) gives +0.45.", "A plate's most nearly longitudinal thickness vibration has a coupling k² of under 0.1%, however the plate is cut. A shear thickness vibration's k² is up to 0.1%, with the normal along the lattice's [110].", "In a film that its substrate holds in the plane, the transverse coefficient e₃₁,f, which is the charge on its faces for a stretch in the plane, is up to 0.06 C/m² in size, with the film's normal along a. The harvesting figure e₃₁,f²/ε is under 0.1 GPa.", "In size, the largest longitudinal d is 0.8 pC/N, along (x, y, z) = (0.58, 0.58, 0.58). The largest voltage coefficient g of a plate with electrodes on its faces, which is d over the free crystal's permittivity, both along its normal, is 5.4 mV m/N, along (x, y, z) = (0.58, 0.58, 0.58). The largest shear coefficient of any cut is 1.3 pC/N in size, with the field along a, and the shear in the plane normal to the field. The crystal isn't polar, so an equal pressure on all sides gives no polarisation.", "No total e here reaches 0.1 C/m², and two programs' values can differ by 0.02 C/m², so e and the figures that follow from it are rough.", "The remaining notes are on the crystal's structure and ground state.", "In r²SCAN+rVV10, a gap as narrow as this crystal's is often half the real one, or less."]}, "run_times": {"this_property": ["r²SCAN+rVV10 finite-difference Γ-point phonons with their ground state (8 atoms, 200 k-points): 3.3 min on 16 vCPUs (Intel Xeon).", "r²SCAN DFPT permittivity and Born charges with their ground state, 2 runs (8 atoms): 29 min (200 k-points, 7,488-point k-mesh for the field's response in a reduced basis) and 57 min (800 k-points, 13,600-point k-mesh for the field's response in a reduced basis) on 32 vCPUs (AMD EPYC).", "r²SCAN+rVV10 single point with Berry-phase polarisation (8 atoms, 8×8×8 k-mesh): 94 s on 4 vCPUs (AMD EPYC).", "r²SCAN+rVV10 single point with Berry-phase polarisation, 4 runs (8 atoms, 8×8×8 k-mesh): 27 to 91 s each on 16 vCPUs, summing to 3.2 min.", "Together these used 48 vCPU-hours."]}}